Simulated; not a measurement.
{"formula": "Na3Ca3AlSb4", "space_group": "P6_3mc", "property": "refractive index and optical absorption", "method": {"name": "r²SCAN+rVV10 by independent particles, moved to HSE06's gap, without excitons, local fields, phonons or spin–orbit coupling", "program": "dft", "known_error": "In our tests on 54 crystals with direct gaps over 1.2 eV, it missed the refractive index measured below the gap by 3% on average, while Abbe numbers were about a quarter too high, and absorption near the edge was often only half the measured."}, "notes": ["If p, d or f levels of Sb form a band edge, spin–orbit coupling mixes them, which can brighten a weak or forbidden transition, though not one that parity forbids, and can shrink the spread between polarisations.", "The onsets share the error of HSE06's gap. In our tests on 150 semiconductors to which it gave 1 to 4 eV, HSE06 missed the measured gap by 0.3 eV on average, and was up to about 1 eV too narrow in ionic ones.", "The remaining notes are on the crystal's structure and ground state.", "Without spin–orbit coupling, a narrow gap in r²SCAN+rVV10 of a compound of Sb, Te, Hg or Tl can be too wide as well as too narrow."], "caution": "Some of these results are doubtful; see the notes after them.", "structure": {"cell": {"a": 9.974, "c": 7.578}, "sites": [["Na", "6c", 0.1409, 0.8591, 0], ["Ca", "6c", 0.4791, 0.5209, 0.3227], ["Al", "2b", "1/3", "2/3", 0.6973], ["Sb", "2b", "1/3", "2/3", 0.0556], ["Sb", "6c", 0.1874, 0.8126, 0.5913]], "relaxed_in": "r²SCAN+rVV10", "starting_structure": "a measured one from the Crystallography Open Database"}, "values": {"refractive_index_at_long_wavelengths": 2.88, "electronic_permittivity": 8.31, "refractive_index_at_589_nm": 3.48, "refractive_index_at_589_nm_by_polarisation": {"across c": 3.52, "along c": 3.4}, "birefringence_at_long_wavelengths": 0.042, "birefringence_at_589_nm": 0.119, "abbe_number": null, "onset_of_direct_absorption_at_1_per_μm_eV": 1.83, "onset_above_band_gap_eV": 0.84, "onset_of_direct_absorption_at_10_per_μm_eV": 2.51, "direct_absorption_at_589_nm_per_μm": 2.6, "efficiency_of_an_ideal_solar_cell_0.5_μm_thick_by_direct_absorption_percent": 17.8}, "ground_state": {"method": "r²SCAN+rVV10", "program": "dft", "energy_above_hull_meV_per_atom": 0, "magnetic_order": "none"}, "notes_on_the_results": {"notes": ["Every transition is moved up by 0.26 eV, which makes the least direct gap 1.00 eV, as in HSE06. That is also its band gap.", "The transition across r²SCAN+rVV10's least direct gap, at Γ, is weak: its Kane energy 2|p|²/m is 0.30 eV, as a mean over polarisations (0.00 across c and 0.91 along c). The first transition at that point whose mean Kane energy is 1 eV or more lies 1.30 eV higher.", "Direct absorption that is under 1 per μm, but can still matter in a thick piece, begins at the least direct gap of 1.00 eV.", "Some polarisation reaches 1 per μm at 1.19 eV, and at 2.00 eV all of them do, a spread of 0.82 eV. By axis, it is first reached at 2.00 eV across c and 1.19 eV along c.", "Up to 8 eV, the mean ε₂, smoothed, has a peak of 15 at 3.6 eV.", "Light of 589 nm lies above the direct gap, so the index there is the real part of a complex one, which we haven't tested and which can change fast with the wavelength. The mean index rises by 0.7526 from 656 to 486 nm, for an Abbe number of 3.3, which doesn't count, since the crystal absorbs at or near those wavelengths.", "Sunlight (AM1.5G) offers 48.5 mA/cm² above the band gap of 1.00 eV, of which a film 500 nm thick on a mirror, with no reflection at its front, absorbs 28.0. With only the radiative loss of a perfect absorber with that gap, a film's efficiency would be 17.8%.", "Spin–orbit coupling, which is left out, narrows the least direct gap by 0.12 eV, and may move the onsets by as much."]}, "run_times": {"this_property": ["HSE06 single point with band energies (22 atoms, 36 k-points, bands at 1 k-point): 58 s on 32 vCPUs (AMD EPYC).", "r²SCAN+rVV10 single point with independent-particle optics, 2 runs (22 atoms, 80 k-points): 33 s (1 k-point for the optics, 65 empty bands) and 10 min (145 empty bands) on 16 vCPUs (AMD EPYC).", "Together these used 3.4 vCPU-hours."]}}